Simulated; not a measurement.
{"formula": "CePaMoO6", "space_group": "P-31c", "property": "orbital make-up of the electronic states", "method": {"name": "r²SCAN+U (U = 1 eV on Ce and 2.7 eV on Mo), with Löwdin's projections of the states", "program": "dft", "known_error": "We haven't tested it with a U on an f shell, and without a U another choice of orbitals often changes a share by 10 to 60% of itself, and typically moves a centre by 0.1 eV, or by 0.3 for an early metal's d and 0.7 for a metal's p."}, "notes": ["The DFT code projects the states on free atoms' orbitals, made orthogonal by Löwdin's method, and our own script averages over energy, so counts and shares are approximate.", "A shell's centre is the mean energy of the middle 80% of its filled states, over all its element's atoms, and its marks are the means around their 10% and 90% points. Its count includes its share of the bonds, so a formally empty shell has one too.", "What a shell has below the lowest energy that is counted, as in the 2s bands of N, O and F, is left out, so its count can be short.", "Energies are from the valence-band top, and states are counted down to −12 eV. A shell may have gaps between its marks, so its centre is a mean and needn't be a level. Weight in a distant band can pull a mark far out, and the centre too.", "The U lowers the filled states of the shell that it acts on and raises the empty ones, so these figures depend on its size.", "In reality the 5f states of Pa are much changed by spin–orbit coupling and by correlation, which are left out, so their figures are only a rough guide.", "The shares of the highest filled and the lowest empty state are means over any states that are degenerate with them. Those within 0.3 eV can differ, since a flatter band nearby can outweigh that state.", "The rest of the states lies in shells that aren't named, such as most elements' outer s, or in no orbital, as between the atoms. Most metals' empty p shells aren't projected on, so their neighbours' counts and shares take in part of that weight.", "The d shells of Ce and Pa are wide enough to take in part of the neighbours' states, so their weight in the filled states can be too high.", "These states are calculated without spin–orbit coupling, which would split Ce 4f.", "The remaining notes are on the crystal's structure and ground state.", "Few compounds of Pa have been made, so a missing competing phase is likelier than usual.", "The gap in r²SCAN+U may be too narrow, but a U on Mo or W can also open a gap in a crystal that is really a metal.", "r²SCAN+U can choose the wrong magnetic order, or give one to a crystal that really has none."], "values": {"filled_shells": {"Ce 5d": {"electrons_per_atom": 1.3, "centre_eV": -4.09, "lower_mark_eV": -5.3, "upper_mark_eV": -1.9}, "Ce 4f": {"electrons_per_atom": 0.9, "centre_eV": -2.07, "lower_mark_eV": -4.0, "upper_mark_eV": -0.1}, "Pa 6d": {"electrons_per_atom": 1.6, "centre_eV": -4.41, "lower_mark_eV": -5.4, "upper_mark_eV": -2.7}, "Pa 5f": {"electrons_per_atom": 1.5, "centre_eV": -2.9, "lower_mark_eV": -4.4, "upper_mark_eV": -1.2}, "Mo 4d": {"electrons_per_atom": 4.0, "centre_eV": -2.74, "lower_mark_eV": -5.3, "upper_mark_eV": -0.1}, "O 2p": {"electrons_per_atom": 4.7, "centre_eV": -3.38, "lower_mark_eV": -5.0, "upper_mark_eV": -1.8}}, "shares_within_0.3_eV_of_the_valence_band_top_percent": {"Mo 4d": 50, "O 2p": 31, "Ce 4f": 10, "Pa 5f": 4, "Ce 5d": 2, "Pa 6d": 1, "the rest": 2}, "shares_within_0.3_eV_of_the_conduction_band_bottom_percent": {"Ce 4f": 96, "O 2p": 2, "Pa 5f": 1, "Mo 4d": 1}, "shares_of_the_highest_filled_state_percent": {"Mo 4d": 35, "O 2p": 30, "Ce 4f": 29, "Pa 5f": 3, "Pa 6d": 1, "the rest": 2}, "shares_of_the_lowest_empty_state_percent": {"Ce 4f": 99, "Pa 5f": 1}, "other_spins_edge_below_the_valence_band_top_eV": 1.31, "other_spins_edge_above_the_conduction_band_bottom_eV": 0.25, "top_and_bottom_have_opposite_spins": false}, "structure": {"cell": {"a": 5.567, "c": 9.682}, "sites": [["Ce", "2b", 0, 0, 0], ["Pa", "2c", "1/3", "2/3", 0.25], ["Mo", "2d", "2/3", "1/3", 0.25], ["O", "12i", 0.0092, 0.3454, 0.6342]], "relaxed_in": "r²SCAN+U (U = 1 eV on Ce and 2.7 eV on Mo)", "starting_structure": "a calculated one from the Alexandria database"}, "ground_state": {"method": "r²SCAN+U", "program": "dft", "energy_above_hull_meV_per_atom": 169, "magnetic_order": "ferromagnetic"}, "run_times": {"this_property": ["r²SCAN+U single point with density of states (18 atoms, 108 k-points, 864-point k-mesh for the density of states, spin-polarised): 70 s on 16 vCPUs (Intel Xeon)."]}}